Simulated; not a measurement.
{"material": "GaN with Sc on 41.7% of the cation sites, as a (0001) film at -3% biaxial strain", "series": ["GaN with n Sc on cation sites, in a cell of 48 formula units, as a film at -3% strain: the number n changes", "GaN with 20 Sc on cation sites, in a cell of 48 formula units, as a film: the strain changes"], "method": "Plane-wave PAW DFT in our DFT code, with static nuclei, in a neutral periodic cell of 48 formula units, Ga28Sc20N48. Structures were searched with the learned potential PET-MAD, which also proposed the steps, and relaxed on r²SCAN+rVV10's forces at the k-point (¼, ¼, ¼). Values in r²SCAN, PBEsol and LDA are each relaxed again in that functional, on its own lattice, and HSE06's are single points on the r²SCAN+rVV10 structures. Energies, gaps and charges are taken on four k-points that include Γ, after a search for lower electronic states, which also tries spin in the main method, and in the others if the gap is narrow. A gap is between the last filled and the first empty level there, a defect's included. The smooth cutoff is centred at 570 eV, or 510 eV in HSE06. The film is a bulk cell with no surfaces, whose plane is held at this strain from the same composition's stress-free wurtzite phase (positive is tensile). Its height is free. The cations are in one fixed quasi-random arrangement. Coordinations are Hoppe's effective ones, with their weighted bond lengths. The dopants' and vacancies' sites aren't searched again in the reversed state, so it can differ in energy. Uniform reversal is a climbing elastic band on which the columns of atoms along c are held in step. The atoms are otherwise free. A barrier is its top over the starting state. That top wasn't tested for a second unstable direction, so a lower way may lie beside it. The polarisation is half the charge that a reversal moves along c, by Berry phases. Those phases, and the images' and the reversed state's energies, are at (¼, ¼, ¼). The steepest slope is the field along c at which the band's own path would run downhill throughout. Nothing is relaxed in a field, so it only estimates the intrinsic coercive field. Real films switch by nuclei and moving walls, at lower fields. The free path holds no atoms, and its barrier depends on the cell's size. It was searched with PET-MAD, on which its way between the saddles rests. The other methods have only the saddle that is highest in the main one.", "known_errors": ["The checks against measurements give mean differences, for r²SCAN+rVV10 unless another method is named. Our marks were set beforehand. A value's is in brackets, and changes between compositions or stresses have to be within 50% of their size, with 80% going the right way.", "The polarisation, against the remanent one of AlScN, AlBN, AlYN, AlGdN, GaScN and ZnMgO films: 7% off on 15 values (mark 10%); the changes are 37% off; 6 of 6 go the right way. This met our marks.", "The steepest slope of a uniform reversal's energy against its polarisation, in stress-free cells, against alloy films' coercive fields: 4.0 times as large on 9 values (mark 50%). This missed our marks. In clamped AlScN it's 6 times. Films switch by nuclei and moving walls.", "That slope's relative changes, against those of coercive fields: the changes are 39% off; 12 of 14 go the right way. This met our marks.", "Barriers have no measured values. Other dopants weren't checked, nor the effects of vacancies.", "VASP's r²SCAN+rVV10 differs by 1% on 6 barriers (of 228 meV per formula unit on average).", "In undoped crystals, on 24 barriers (of 409 meV per formula unit on average), the differences from the RPA are 3% for r²SCAN+rVV10, 4% for r²SCAN, 8% for PBEsol, 4% for LDA and 2% for HSE06.", "The free path is searched twice, the second time harder, and the lower sound one is kept. ", "Our DFT code warns that the Berry phases' mesh is coarse, but 2×2×4 k-points changed 7 polarisations by 0.2% at most.", "Another quasi-random arrangement of the dopants changed 12 uniform barriers by 4% on average, and 19 meV per formula unit at most."], "starting_state": {"r²SCAN+rVV10": {"a_A": 3.233, "c_A": 5.36, "c_over_a": 1.658, "mean_u": 0.3754, "least_and_most_buckling_of_a_column_A": [0.56, 0.74], "volume_per_cation_site_A3": 24.26, "by_element": {"Ga": {"coordination": 4.0, "bond_A": 1.944, "bader_charge_e": 1.64}, "Sc": {"coordination": 4.0, "bond_A": 2.056, "bader_charge_e": 1.87}, "N": {"coordination": 3.9, "bond_A": 1.983, "bader_charge_e": -1.74}}, "mean_stress_in_the_plane_GPa": -8.7}, "gap_eV": {"r²SCAN+rVV10": 3.23, "HSE06": 4.05}}, "uniform_reversal": {"by the layered hexagonal structure": {"motion": "Each buckled layer flattens, and buckles the other way.", "barrier_meV_per_formula_unit": {"r²SCAN+rVV10": 464.6, "r²SCAN": 459.2, "PBEsol": 441.7, "LDA": 455.7, "HSE06": 465.5}, "polarisation_uC_per_cm2": {"r²SCAN+rVV10": 127.4, "r²SCAN": 127.1, "PBEsol": 127.6, "LDA": 129.8}, "steepest_slope_as_a_field_there_and_back_MV_per_cm": {"r²SCAN+rVV10": [35.6, 34.6], "r²SCAN": [37.9, 37.3], "PBEsol": [33.8, 32.8], "LDA": [33.4, 33.4]}, "reversed_state's_energy_meV_per_formula_unit": {"r²SCAN+rVV10": -1.4, "r²SCAN": -1.2, "PBEsol": -1.2, "LDA": -1.4}, "r²SCAN+rVV10": {"anions'_mean_travel_against_the_cations_A": 1.335, "effective_charge_of_an_anion_over_that_travel_e": -2.89, "images": {"charge_switched_uC_per_cm2": [0.0, 2.4, 10.0, 28.9, 57.6, 90.8, 125.5, 161.5, 195.6, 225.4, 244.6, 252.2, 254.8], "energy_meV_per_formula_unit": [0.0, 8.7, 43.0, 130.7, 281.0, 415.0, 464.3, 413.5, 279.2, 128.0, 40.8, 7.1, -1.4], "largest_force_left_eV_per_A": 0.07}}, "top": {"r²SCAN+rVV10": {"a_A": 3.233, "c_A": 5.153, "c_over_a": 1.594, "mean_u": 0.4983, "least_and_most_buckling_of_a_column_A": [0.0, 0.01], "volume_per_cation_site_A3": 23.32, "by_element": {"Ga": {"coordination": 3.1, "bond_A": 1.826, "bader_charge_e": 1.65}, "Sc": {"coordination": 3.8, "bond_A": 2.006, "bader_charge_e": 1.87}, "N": {"coordination": 3.1, "bond_A": 1.882, "bader_charge_e": -1.74}}, "mean_stress_in_the_plane_GPa": -33.1}, "gap_eV": {"r²SCAN+rVV10": 2.68, "HSE06": 3.4}}}}, "lowest_free_path_found": {"search": "PET-MAD relaxed 10 paths, towards 1 reversed state. The one that was kept, by its r²SCAN+rVV10 top, began as the route by the layered hexagonal structure, taken by single columns. It has 22 high summits in PET-MAD, of which r²SCAN+rVV10 refined 1.", "barrier_meV_per_formula_unit": {"r²SCAN+rVV10": 84.4, "r²SCAN": 77.4, "PBEsol": 78.2, "LDA": 85.0, "HSE06": 73.2}, "r²SCAN+rVV10": {"barrier_eV_per_cell": 4.05, "barrier_over_the_lowest_uniform_one": 0.18, "columns_at_the_top": {"under a fifth of the way": 7, "on their way": 1, "over four fifths of the way": 16}}, "top": {"r²SCAN+rVV10": {"a_A": 3.233, "c_A": 5.517, "c_over_a": 1.707, "mean_u": 0.5484, "least_and_most_buckling_of_a_column_A": [-0.81, 0.78], "volume_per_cation_site_A3": 24.97, "by_element": {"Ga": {"coordination": 3.9, "bond_A": 1.935, "bader_charge_e": 1.64}, "Sc": {"coordination": 4.0, "bond_A": 2.057, "bader_charge_e": 1.88}, "N": {"coordination": 3.8, "bond_A": 1.977, "bader_charge_e": -1.74}}, "mean_stress_in_the_plane_GPa": -8.5}, "gap_eV": {"r²SCAN+rVV10": 2.86, "HSE06": 3.64}}}, "changes": {"from": "GaN with Sc on 41.7% of the cation sites, as a (0001) film at 0% biaxial strain", "the barrier to uniform reversal by the layered hexagonal structure, in meV per formula unit": {"r²SCAN+rVV10": 206.9, "r²SCAN": 193.0, "PBEsol": 201.5, "LDA": 213.6, "HSE06": 197.1, "methods_agree_on_the_sign": "yes"}, "the barrier on the lowest free path found, in meV per formula unit": {"r²SCAN+rVV10": 9.6, "r²SCAN": 7.0, "PBEsol": 8.7, "LDA": 11.0, "HSE06": 5.3, "methods_agree_on_the_sign": "yes"}, "the polarisation that reverses by the layered hexagonal structure, in μC/cm²": {"r²SCAN+rVV10": 16.0, "r²SCAN": 15.2, "PBEsol": 15.9, "LDA": 16.9, "methods_agree_on_the_sign": "yes"}}, "r²SCAN+rVV10_structure_at_the_top_by_the_layered_hexagonal_structure": {"cell_A": [[9.699, 0.0, 0.0], [0.0, 11.199, 0.0], [0.0, 0.0, 10.306]], "fractional_positions": {"Ga": "0.0040 0.0112 0.9781; 0.1628 0.2431 0.9744; 0.9910 0.0006 0.4629; 0.1593 0.2504 0.4662; 0.9901 0.1701 0.7114; 0.1524 0.4144 0.7214; 0.0038 0.6749 0.2064; 0.1713 0.9203 0.2470; 0.9886 0.4991 0.4656; 0.9970 0.6666 0.7408; 0.1613 0.9229 0.7022; 0.3353 0.1612 0.2103; 0.4896 0.4062 0.2155; 0.5091 0.2486 0.4729; 0.5014 0.7438 0.9716; 0.5029 0.9195 0.2252; 0.5112 0.9168 0.7064; 0.8335 0.2519 0.0062; 0.6800 0.0023 0.4685; 0.8321 0.2501 0.4346; 0.6783 0.1641 0.7286; 0.8355 0.4160 0.7218; 0.6605 0.4988 0.9841; 0.8382 0.9111 0.1971; 0.6684 0.4977 0.4559; 0.8337 0.7494 0.4689; 0.6776 0.6707 0.7165; 0.8425 0.9190 0.7409", "Sc": "0.0060 0.1571 0.2283; 0.1607 0.4110 0.2239; 0.9956 0.4933 0.9756; 0.1657 0.7644 0.9698; 0.1538 0.7489 0.4747; 0.3375 0.9991 0.9461; 0.5036 0.2524 0.9558; 0.3379 0.0112 0.4829; 0.3279 0.1760 0.7164; 0.5150 0.4178 0.7144; 0.3274 0.4947 0.9560; 0.3341 0.6665 0.2230; 0.3280 0.4878 0.4818; 0.5094 0.7525 0.4721; 0.3345 0.6711 0.7168; 0.6720 0.9954 0.9626; 0.6614 0.1600 0.2099; 0.8265 0.4241 0.2217; 0.8309 0.7469 0.9678; 0.6649 0.6682 0.2240", "N": "0.9984 0.9847 0.2318; 0.1817 0.2365 0.2505; 0.9931 0.1646 0.4512; 0.1456 0.4151 0.4405; 0.0000 0.0073 0.7078; 0.1446 0.2569 0.6882; 0.9966 0.1722 0.9870; 0.1653 0.4002 0.0030; 0.9973 0.5161 0.1932; 0.1621 0.7571 0.2291; 0.9835 0.6570 0.4976; 0.1602 0.9265 0.4582; 0.9959 0.4992 0.7468; 0.1554 0.7594 0.7138; 0.0066 0.6654 0.9483; 0.1633 0.9351 0.9890; 0.3395 0.9996 0.2198; 0.4868 0.2491 0.1829; 0.3367 0.1877 0.4978; 0.5145 0.4094 0.4981; 0.3350 0.9927 0.7083; 0.5171 0.2417 0.7436; 0.3208 0.1732 0.9275; 0.5072 0.4258 0.9301; 0.3370 0.4940 0.2239; 0.4958 0.7626 0.2535; 0.3306 0.6632 0.4820; 0.5159 0.9304 0.4880; 0.3189 0.4906 0.7123; 0.5172 0.7505 0.6880; 0.3369 0.6698 0.9552; 0.5035 0.8998 0.9415; 0.6704 0.9833 0.1923; 0.8353 0.2499 0.2217; 0.6677 0.1641 0.4398; 0.8315 0.4132 0.4459; 0.6754 0.0015 0.7371; 0.8315 0.2541 0.7170; 0.6761 0.1665 0.9960; 0.8165 0.4132 0.9962; 0.6418 0.4923 0.2371; 0.8423 0.7509 0.1904; 0.6816 0.6609 0.4367; 0.8339 0.9115 0.4801; 0.6880 0.5117 0.7010; 0.8338 0.7544 0.7455; 0.6547 0.6587 0.0020; 0.8537 0.9213 0.9566"}}, "run_times": ["one route's r²SCAN+rVV10 relaxations and elastic bands in our DFT code, with starts and steps from PET-MAD (96 atoms): 1,693 s on 8 vCPUs (Intel Xeon).", "a search for paths with PET-MAD, and its r²SCAN+rVV10 saddles in our DFT code, 2 runs (96 atoms): 4,227 to 8,823 s each on 8 vCPUs (Intel Xeon).", "r²SCAN+rVV10 single points in our DFT code, with a search for lower electronic states and Bader charges (96 atoms): 920 s on 8 vCPUs (Intel Xeon).", "the phases, bands and saddle relaxed again in r²SCAN, in our DFT code, with steps from PET-MAD (96 atoms): 1,386 s on 8 vCPUs (Intel Xeon).", "r²SCAN single points in our DFT code, with a search for lower electronic states (96 atoms): 247 s on 8 vCPUs (AMD EPYC).", "the phases, bands and saddle relaxed again in PBEsol, in our DFT code, with steps from PET-MAD (96 atoms): 463 s on 8 vCPUs (Intel Xeon).", "PBEsol single points in our DFT code, with a search for lower electronic states (96 atoms): 99 s on 8 vCPUs (Intel Xeon).", "the phases, bands and saddle relaxed again in LDA, in our DFT code, with steps from PET-MAD (96 atoms): 1,335 s on 8 vCPUs (AMD EPYC).", "LDA single points in our DFT code, with a search for lower electronic states (96 atoms): 80 s on 8 vCPUs (Intel Xeon).", "HSE06 single points in our DFT code, with a search for lower electronic states (96 atoms): 1,762 s on 16 vCPUs (Intel Xeon).", "r²SCAN+rVV10 single points in our DFT code, with a search for lower electronic states and Berry phases (96 atoms): 2,169 s on 8 vCPUs (Intel Xeon).", "r²SCAN single points in our DFT code, with a search for lower electronic states and Berry phases (96 atoms): 638 s on 8 vCPUs (Intel Xeon).", "PBEsol single points in our DFT code, with a search for lower electronic states and Berry phases (96 atoms): 131 s on 8 vCPUs (AMD EPYC).", "LDA single points in our DFT code, with a search for lower electronic states and Berry phases (96 atoms): 137 s on 8 vCPUs (AMD EPYC)."]}